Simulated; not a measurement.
{"material": "amorphous Al₂Si₂O₇ on GaAs", "family": "amorphous oxides melted in DFT on cubic channels", "design": {"channel": "GaAs", "host": "Al", "guest": "Si", "share": 0.5, "nitrogen": 0}, "what": "one periodic stack of amorphous Al₂Si₂O₇ and GaAs(001), with two interfaces", "formula": "Al28Ga48As40O110Si28", "method": "A stack is periodic, with two abrupt interfaces on GaAs(001), and has no native oxide, interlayer, hydrogen or fixed charge. Both of the channel's faces end in Ga. The insulator has just enough extra anions to take the electrons of the faces' cut bonds. The insulator was first melted and quenched between the faces by the learned potential PET-MAD. It was melted again by Langevin dynamics in r²SCAN (420 eV, Γ point, steps of 3 fs, every mass set to 25 u), for 3.6 ps at 4500 K, and cooled over 8.1 ps. The channel was held as the potential had left it, and its outer three planes were freed below 1100 K. Then r²SCAN relaxed it for up to about eight steps at one k-point, with the channel's inner planes held, and lined up the two sides by the potentials at their atoms. The insulator's edges are medians over 6 cells of the glass alone, which PET-MAD quenched and r²SCAN relaxed. They are from PBE0 with 1/ε∞ of exact exchange, in one snapshot of PET-MAD's zero-point and 300 K vibrations. The channel's edges are HSE06's at r²SCAN's lattice, with the valence edge raised as spin–orbit coupling raises r²SCAN's. The code is our DFT code, but for the channel's lattice and spin–orbit shift and the glass's ε∞, which are VASP's.", "check_against_measurements": {"summary": "This method failed its check, on eight pairs whose measured values were already known, all by internal photoemission in one group. The insulator's conduction edge over the channel's valence edge was 0.46 eV off about its mean miss (root mean square), where 0.35 was asked. The same stacks gave about 0.6 without the DFT melt, and one value for every pair would give 0.22. The edge lay 0.4 eV too low on silicon, on average, with ZrO₂'s 0.9 eV too low, and 0.4 eV too high on Ge and GaAs. Barriers for holes weren't scored. The channel's gap, which the barrier for electrons subtracts, is unchecked, as are the density, the permittivity and the bonds.", "properties": {}}, "caveats": ["The channel's faces keep much of the shape that the potential gave them. In trials, about three quarters of silicon's bonds to the insulator outlasted the DFT melt, and a third of Ge's and GaAs's. A silica-rich glass may melt only in part, as half or more of a silica layer's bonds outlasted it too.", "A stack has a gap if r²SCAN gives it over 0.3 eV at its one k-point. The others are averaged in, and the mean is unsound if they are the majority.", "By our own rule, a cell is partly crystallised if its cations' strongest Bragg peak is over half a perfect crystal's. Glassy ones have 0.15 to 0.4 of it, and some lie between.", "The hybrid's gaps of these glasses can miss those of real films by about 2 eV either way. Silica's is 9.9 eV against a measured 8.9 (Afanas'ev and Stesmans, 2000)."], "against_photoemission": "This very pair wasn't compared. In the check's Al₂O₃ on GaAs, the insulator's conduction edge over the channel's valence edge is 0.31 eV above one group's measured value, and the barrier for holes is 0.88 eV above what follows from that group's gap of the insulator. In the check's AlLaO₃ on GaAs, without the DFT melt, the insulator's conduction edge over the channel's valence edge is 0.48 eV above one group's measured value, and the barrier for holes is 0.13 eV below what follows from that group's gap of the insulator. This design may miss by another amount.", "this_stack": {"electron_barrier_ev": 3.618, "hole_barrier_ev": 3.705, "r2scan_gap_at_one_k_point_ev": 1.239}, "mean_of_all_stacks": {"electron_barrier_ev": 3.251, "hole_barrier_ev": 4.072, "percent_with_a_gap": 100.0}, "partly_crystallised": false, "strongest_bragg_peak_of_the_cations": 0.276, "mean_atom_of_the_channel_faces": {"bonds_to_insulator_anions": 1.938, "bonds_to_insulator_cations": 0.062, "bonds_along_the_face": 0.0, "share_with_under_four_bonds": 0.125}, "largest_force_left_ev_angstrom": 0.222, "without_the_dft_melt": {"electron_barrier_ev": 2.831, "hole_barrier_ev": 4.491}, "share_of_face_bonds_that_outlasted_the_dft_melt": 0.37, "share_of_insulator_bonds_that_outlasted_it": 0.27, "oxygen_oxygen_bonds": 0, "structure_from_learned_potential": {"lattice_angstrom": [[11.336, 0.0, 0.0], [0.0, 11.336, 0.0], [0.0, 0.0, 35.33]], "sites_fractional": [["Ga", 0.0286, 0.031, 0.4033], ["Ga", 0.2128, 0.2606, 0.414], ["Ga", 0.0301, 0.5224, 0.4049], ["Ga", 0.2524, 0.735, 0.4021], ["Ga", 0.5107, 0.013, 0.3943], ["Ga", 0.7304, 0.2294, 0.3971], ["Ga", 0.5454, 0.5079, 0.4055], ["Ga", 0.7901, 0.7691, 0.4016], ["As", 0.1249, 0.3771, 0.3627], ["As", 0.3603, 0.1365, 0.3668], ["As", 0.1255, 0.8733, 0.3643], ["As", 0.3976, 0.6295, 0.3625], ["As", 0.6205, 0.3685, 0.3588], ["As", 0.8823, 0.1253, 0.3612], ["As", 0.6338, 0.8711, 0.36], ["As", 0.8868, 0.6244, 0.3604], ["Ga", 0.0014, 0.2534, 0.3209], ["Ga", 0.2496, 0.0003, 0.3234], ["Ga", 0.0013, 0.7555, 0.3206], ["Ga", 0.2606, 0.5051, 0.3233], ["Ga", 0.4904, 0.2467, 0.3214], ["Ga", 0.7556, 0.0005, 0.3207], ["Ga", 0.5037, 0.7526, 0.3197], ["Ga", 0.7517, 0.4995, 0.3217], ["As", 0.125, 0.125, 0.2808], ["As", 0.375, 0.375, 0.2808], ["As", 0.125, 0.625, 0.2808], ["As", 0.375, 0.875, 0.2808], ["As", 0.625, 0.125, 0.2808], ["As", 0.875, 0.375, 0.2808], ["As", 0.625, 0.625, 0.2808], ["As", 0.875, 0.875, 0.2808], ["Ga", 0.0, 0.0, 0.2407], ["Ga", 0.25, 0.25, 0.2407], ["Ga", 0.0, 0.5, 0.2407], ["Ga", 0.25, 0.75, 0.2407], ["Ga", 0.5, 0.0, 0.2407], ["Ga", 0.75, 0.25, 0.2407], ["Ga", 0.5, 0.5, 0.2407], ["Ga", 0.75, 0.75, 0.2407], ["As", 0.125, 0.375, 0.2005], ["As", 0.375, 0.125, 0.2005], ["As", 0.125, 0.875, 0.2005], ["As", 0.375, 0.625, 0.2005], ["As", 0.625, 0.375, 0.2005], ["As", 0.875, 0.125, 0.2005], ["As", 0.625, 0.875, 0.2005], ["As", 0.875, 0.625, 0.2005], ["Ga", 0.0, 0.25, 0.1604], ["Ga", 0.25, 0.0, 0.1604], ["Ga", 0.0, 0.75, 0.1604], ["Ga", 0.25, 0.5, 0.1604], ["Ga", 0.5, 0.25, 0.1604], ["Ga", 0.75, 0.0, 0.1604], ["Ga", 0.5, 0.75, 0.1604], ["Ga", 0.75, 0.5, 0.1604], ["As", 0.125, 0.125, 0.1203], ["As", 0.375, 0.375, 0.1203], ["As", 0.125, 0.625, 0.1203], ["As", 0.375, 0.875, 0.1203], ["As", 0.625, 0.125, 0.1203], ["As", 0.875, 0.375, 0.1203], ["As", 0.625, 0.625, 0.1203], ["As", 0.875, 0.875, 0.1203], ["Ga", 0.0008, 0.998, 0.084], ["Ga", 0.2573, 0.2479, 0.0773], ["Ga", 0.0103, 0.4876, 0.082], ["Ga", 0.2498, 0.7493, 0.0807], ["Ga", 0.5028, 0.9984, 0.079], ["Ga", 0.7477, 0.2549, 0.0821], ["Ga", 0.5023, 0.5004, 0.0784], ["Ga", 0.7466, 0.7528, 0.0787], ["As", 0.1326, 0.3773, 0.0364], ["As", 0.3875, 0.121, 0.0355], ["As", 0.1125, 0.8723, 0.0432], ["As", 0.3785, 0.6342, 0.0402], ["As", 0.6321, 0.3706, 0.0379], ["As", 0.8806, 0.1286, 0.0479], ["As", 0.623, 0.8797, 0.0343], ["As", 0.8848, 0.6159, 0.0464], ["Ga", 0.0153, 0.2253, 0.0046], ["Ga", 0.2443, 0.9898, 0.0043], ["Ga", 0.0083, 0.721, 0.0036], ["Ga", 0.2424, 0.5305, 0.9984], ["Ga", 0.5462, 0.2253, 0.9943], ["Ga", 0.7558, 0.0258, 0.004], ["Ga", 0.4569, 0.7842, 0.9951], ["Ga", 0.7554, 0.5153, 0.0042], ["O", 0.2393, 0.8474, 0.6796], ["O", 0.2066, 0.2949, 0.8728], ["O", 0.0224, 0.3941, 0.6328], ["O", 0.2787, 0.0311, 0.6335], ["O", 0.7901, 0.3171, 0.4341], ["O", 0.4882, 0.5067, 0.7313], ["O", 0.3397, 0.2191, 0.7609], ["O", 0.5033, 0.9446, 0.4443], ["O", 0.6546, 0.0046, 0.8363], ["O", 0.9259, 0.5057, 0.4424], ["O", 0.1263, 0.1443, 0.5807], ["Al", 0.9168, 0.3815, 0.9315], ["Al", 0.6008, 0.5293, 0.7678], ["O", 0.9836, 0.585, 0.7741], ["O", 0.7435, 0.8952, 0.4455], ["Al", 0.7989, 0.1543, 0.9381], ["Si", 0.0174, 0.0734, 0.6891], ["Al", 0.2974, 0.0956, 0.7383], ["Al", 0.635, 0.9964, 0.7838], ["Al", 0.1471, 0.7136, 0.5725], ["Si", 0.9244, 0.9534, 0.6194], ["O", 0.7675, 0.9751, 0.763], ["Al", 0.3445, 0.7432, 0.6875], ["O", 0.3026, 0.9645, 0.7631], ["O", 0.4954, 0.6061, 0.5295], ["Si", 0.5345, 0.7598, 0.6212], ["O", 0.3869, 0.808, 0.5108], ["Al", 0.02, 0.9921, 0.9627], ["O", 0.925, 0.7931, 0.4314], ["Al", 0.2037, 0.7704, 0.9489], ["Al", 0.347, 0.8505, 0.562], ["O", 0.3605, 0.7978, 0.8118], ["O", 0.1973, 0.6918, 0.9077], ["Si", 0.6028, 0.6392, 0.9464], ["O", 0.1201, 0.5108, 0.8476], ["O", 0.0003, 0.3055, 0.8464], ["Si", 0.655, 0.3672, 0.8288], ["O", 0.3698, 0.0544, 0.6943], ["Al", 0.0995, 0.6025, 0.8049], ["O", 0.8524, 0.5122, 0.9509], ["O", 0.8825, 0.7759, 0.7477], ["Si", 0.525, 0.4058, 0.6983], ["O", 0.1612, 0.06, 0.7042], ["O", 0.6473, 0.4497, 0.683], ["O", 0.4158, 0.3849, 0.89], ["O", 0.9538, 0.0153, 0.4523], ["O", 0.2958, 0.6845, 0.5576], ["O", 0.2881, 0.5932, 0.6994], ["O", 0.2028, 0.858, 0.5871], ["O", 0.2329, 0.3716, 0.4513], ["Si", 0.6377, 0.1167, 0.5357], ["O", 0.2833, 0.2274, 0.5336], ["O", 0.6854, 0.0643, 0.4965], ["Si", 0.3947, 0.8626, 0.7709], ["O", 0.4447, 0.4552, 0.5827], ["O", 0.3138, 0.8586, 0.977], ["O", 0.8103, 0.0314, 0.6261], ["Al", 0.6419, 0.0088, 0.4552], ["Si", 0.8583, 0.6557, 0.7718], ["O", 0.5258, 0.2816, 0.7183], ["O", 0.0973, 0.5915, 0.5966], ["O", 0.7477, 0.061, 0.9023], ["O", 0.3901, 0.2346, 0.6251], ["O", 0.2922, 0.5825, 0.4895], ["Al", 0.3717, 0.9072, 0.4695], ["O", 0.4788, 0.6125, 0.788], ["O", 0.4064, 0.4222, 0.6703], ["O", 0.4007, 0.371, 0.8224], ["O", 0.9147, 0.2638, 0.9641], ["O", 0.7966, 0.369, 0.8302], ["O", 0.5587, 0.1347, 0.7879], ["Al", 0.3831, 0.3782, 0.6175], ["O", 0.0999, 0.882, 0.9463], ["Si", 0.3707, 0.6584, 0.8155], ["Al", 0.4877, 0.2559, 0.7657], ["O", 0.6899, 0.5382, 0.429], ["Si", 0.1459, 0.2412, 0.5478], ["Al", 0.7779, 0.524, 0.6946], ["O", 0.7583, 0.8743, 0.6947], ["O", 0.0553, 0.7175, 0.8372], ["O", 0.8846, 0.8752, 0.5064], ["O", 0.3316, 0.012, 0.5584], ["O", 0.4702, 0.279, 0.9553], ["O", 0.7694, 0.6547, 0.6703], ["Si", 0.3641, 0.113, 0.5255], ["Si", 0.8519, 0.6521, 0.9327], ["O", 0.3097, 0.4769, 0.9575], ["O", 0.4206, 0.4969, 0.4371], ["O", 0.0639, 0.2195, 0.5109], ["O", 0.6071, 0.3785, 0.7842], ["Al", 0.0884, 0.6362, 0.881], ["O", 0.948, 0.9869, 0.7177], ["O", 0.7111, 0.2355, 0.5445], ["O", 0.7177, 0.6778, 0.9201], ["Al", 0.7237, 0.3779, 0.5322], ["O", 0.378, 0.7545, 0.7376], ["Si", 0.1103, 0.4539, 0.6041], ["Si", 0.8794, 0.8917, 0.4614], ["Si", 0.0983, 0.3801, 0.8689], ["O", 0.6331, 0.1096, 0.4166], ["O", 0.5305, 0.894, 0.7718], ["O", 0.5938, 0.4853, 0.8473], ["Al", 0.9024, 0.7561, 0.8484], ["O", 0.903, 0.4476, 0.7008], ["Al", 0.5479, 0.1256, 0.8393], ["Si", 0.794, 0.4525, 0.4487], ["O", 0.4989, 0.1536, 0.5289], ["O", 0.8578, 0.8981, 0.8586], ["O", 0.7428, 0.5792, 0.7513], ["O", 0.1106, 0.0969, 0.9844], ["O", 0.0911, 0.978, 0.5136], ["Al", 0.6644, 0.9992, 0.6154], ["O", 0.0424, 0.4311, 0.9083], ["O", 0.4615, 0.8419, 0.5937], ["O", 0.9697, 0.9418, 0.5761], ["Si", 0.8386, 0.9042, 0.7313], ["O", 0.3318, 0.0463, 0.4866], ["Al", 0.4354, 0.4166, 0.9391], ["Si", 0.285, 0.5046, 0.4501], ["O", 0.6552, 0.6289, 0.9895], ["Si", 0.2526, 0.9854, 0.6757], ["Si", 0.3687, 0.6607, 0.5185], ["O", 0.6183, 0.2541, 0.8524], ["Al", 0.3486, 0.2687, 0.8595], ["O", 0.5058, 0.7429, 0.9484], ["O", 0.6841, 0.1472, 0.9753], ["O", 0.8498, 0.1314, 0.8412], ["O", 0.6627, 0.8309, 0.6299], ["O", 0.1626, 0.3963, 0.6976], ["O", 0.2816, 0.8298, 0.4405], ["O", 0.5714, 0.6389, 0.6015], ["O", 0.8959, 0.8201, 0.6355], ["Si", 0.7757, 0.7884, 0.6584], ["Si", 0.4524, 0.4644, 0.8539], ["O", 0.1367, 0.3742, 0.5669], ["Si", 0.2631, 0.4654, 0.6768], ["O", 0.8372, 0.2817, 0.9004], ["O", 0.9306, 0.6629, 0.8928], ["O", 0.5577, 0.0485, 0.6446], ["O", 0.9896, 0.2089, 0.6898], ["O", 0.0305, 0.0089, 0.6472], ["Si", 0.0009, 0.8869, 0.5339], ["Al", 0.2017, 0.0162, 0.5891], ["O", 0.3853, 0.5928, 0.8551], ["Al", 0.4236, 0.1065, 0.6464], ["O", 0.2582, 0.6037, 0.7879], ["O", 0.4664, 0.7333, 0.6604], ["O", 0.1255, 0.1346, 0.4341], ["O", 0.6443, 0.0193, 0.568], ["O", 0.9046, 0.7394, 0.964], ["Al", 0.0683, 0.0955, 0.4819], ["Al", 0.3655, 0.5982, 0.7464], ["O", 0.0503, 0.7561, 0.5382], ["O", 0.774, 0.4459, 0.4936], ["O", 0.816, 0.6878, 0.8143], ["O", 0.4086, 0.1318, 0.8564], ["Al", 0.0102, 0.3606, 0.6811], ["O", 0.2447, 0.4563, 0.6301], ["O", 0.667, 0.4774, 0.5624], ["Si", 0.7819, 0.0173, 0.8607], ["O", 0.1475, 0.6615, 0.9832], ["Si", 0.5457, 0.5434, 0.5686], ["Si", 0.8665, 0.2666, 0.8539], ["O", 0.1868, 0.585, 0.4235], ["O", 0.8733, 0.0274, 0.9633], ["O", 0.5531, 0.5143, 0.9337]]}, "structure_after_r2scan_melt": {"lattice_angstrom": [[11.336, 0.0, 0.0], [0.0, 11.336, 0.0], [0.0, 0.0, 35.33]], "sites_fractional": [["Ga", 0.0318, 0.0298, 0.3939], ["Ga", 0.2262, 0.2448, 0.4002], ["Ga", 0.038, 0.5272, 0.4002], ["Ga", 0.2344, 0.7437, 0.4004], ["Ga", 0.4899, 0.0378, 0.4125], ["Ga", 0.7196, 0.2509, 0.4103], ["Ga", 0.4874, 0.5134, 0.3978], ["Ga", 0.7472, 0.7494, 0.3961], ["As", 0.1263, 0.379, 0.3555], ["As", 0.3744, 0.1341, 0.3624], ["As", 0.1157, 0.8695, 0.357], ["As", 0.3666, 0.6303, 0.358], ["As", 0.6162, 0.3801, 0.3637], ["As", 0.8675, 0.1408, 0.3676], ["As", 0.6099, 0.8852, 0.3682], ["As", 0.8794, 0.6199, 0.3612], ["Ga", 0.0008, 0.2521, 0.3211], ["Ga", 0.2507, 0.9985, 0.322], ["Ga", 0.992, 0.7486, 0.3192], ["Ga", 0.2515, 0.5001, 0.3189], ["Ga", 0.4988, 0.2515, 0.3207], ["Ga", 0.7501, 0.9996, 0.3266], ["Ga", 0.5054, 0.7551, 0.322], ["Ga", 0.752, 0.4965, 0.3219], ["As", 0.125, 0.125, 0.2808], ["As", 0.375, 0.375, 0.2808], ["As", 0.125, 0.625, 0.2808], ["As", 0.375, 0.875, 0.2808], ["As", 0.625, 0.125, 0.2808], ["As", 0.875, 0.375, 0.2808], ["As", 0.625, 0.625, 0.2808], ["As", 0.875, 0.875, 0.2808], ["Ga", 0.0, 0.0, 0.2407], ["Ga", 0.25, 0.25, 0.2407], ["Ga", 0.0, 0.5, 0.2407], ["Ga", 0.25, 0.75, 0.2407], ["Ga", 0.5, 0.0, 0.2407], ["Ga", 0.75, 0.25, 0.2407], ["Ga", 0.5, 0.5, 0.2407], ["Ga", 0.75, 0.75, 0.2407], ["As", 0.125, 0.375, 0.2005], ["As", 0.375, 0.125, 0.2005], ["As", 0.125, 0.875, 0.2005], ["As", 0.375, 0.625, 0.2005], ["As", 0.625, 0.375, 0.2005], ["As", 0.875, 0.125, 0.2005], ["As", 0.625, 0.875, 0.2005], ["As", 0.875, 0.625, 0.2005], ["Ga", 0.0, 0.25, 0.1604], ["Ga", 0.25, 0.0, 0.1604], ["Ga", 0.0, 0.75, 0.1604], ["Ga", 0.25, 0.5, 0.1604], ["Ga", 0.5, 0.25, 0.1604], ["Ga", 0.75, 0.0, 0.1604], ["Ga", 0.5, 0.75, 0.1604], ["Ga", 0.75, 0.5, 0.1604], ["As", 0.125, 0.125, 0.1203], ["As", 0.375, 0.375, 0.1203], ["As", 0.125, 0.625, 0.1203], ["As", 0.375, 0.875, 0.1203], ["As", 0.625, 0.125, 0.1203], ["As", 0.875, 0.375, 0.1203], ["As", 0.625, 0.625, 0.1203], ["As", 0.875, 0.875, 0.1203], ["Ga", 0.0033, 0.99, 0.0824], ["Ga", 0.2553, 0.2469, 0.0789], ["Ga", 0.9983, 0.4944, 0.0808], ["Ga", 0.2498, 0.7502, 0.0795], ["Ga", 0.497, 0.9977, 0.079], ["Ga", 0.7474, 0.2558, 0.0807], ["Ga", 0.4993, 0.5019, 0.0792], ["Ga", 0.7415, 0.7577, 0.0789], ["As", 0.1132, 0.3548, 0.0388], ["As", 0.3904, 0.1308, 0.0355], ["As", 0.1256, 0.8679, 0.0386], ["As", 0.3714, 0.6258, 0.0373], ["As", 0.622, 0.3793, 0.0366], ["As", 0.874, 0.1166, 0.0474], ["As", 0.6118, 0.8799, 0.0334], ["As", 0.8755, 0.6271, 0.0431], ["Ga", 0.0231, 0.1785, 0.0041], ["Ga", 0.2674, 0.9956, 0.0015], ["Ga", 0.007, 0.7229, 0.9989], ["Ga", 0.2269, 0.5018, 0.0049], ["Ga", 0.5356, 0.2381, 0.9922], ["Ga", 0.7392, 0.031, 0.0019], ["Ga", 0.4677, 0.7624, 0.9935], ["Ga", 0.7582, 0.5039, 0.9991], ["O", 0.6368, 0.1905, 0.7463], ["O", 0.1341, 0.0817, 0.9794], ["O", 0.7074, 0.4467, 0.6236], ["O", 0.2715, 0.7531, 0.568], ["O", 0.7819, 0.169, 0.4927], ["O", 0.6413, 0.2227, 0.6302], ["O", 0.0373, 0.755, 0.5981], ["O", 0.3181, 0.8635, 0.4195], ["O", 0.2915, 0.6602, 0.9306], ["O", 0.7259, 0.3468, 0.4504], ["O", 0.2047, 0.3257, 0.4426], ["Al", 0.6091, 0.4431, 0.8933], ["Al", 0.6352, 0.3467, 0.7305], ["O", 0.672, 0.4688, 0.7576], ["O", 0.5212, 0.7424, 0.5625], ["Al", 0.2529, 0.804, 0.9383], ["Si", 0.2687, 0.1056, 0.7095], ["Al", 0.5908, 0.7477, 0.6915], ["Al", 0.7528, 0.0862, 0.7351], ["Al", 0.3738, 0.7839, 0.5328], ["Si", 0.6295, 0.0872, 0.6469], ["O", 0.7408, 0.801, 0.6935], ["Al", 0.0474, 0.7155, 0.7172], ["O", 0.5146, 0.6981, 0.9439], ["O", 0.4463, 0.3321, 0.5801], ["Si", 0.4848, 0.7053, 0.6086], ["O", 0.3845, 0.6766, 0.4985], ["Al", 0.1786, 0.05, 0.931], ["O", 0.7529, 0.7054, 0.4448], ["Al", 0.4448, 0.1178, 0.9134], ["Al", 0.4787, 0.1927, 0.7532], ["O", 0.201, 0.7018, 0.7284], ["O", 0.8326, 0.1986, 0.9002], ["Si", 0.4201, 0.6293, 0.9127], ["O", 0.0485, 0.3106, 0.7676], ["O", 0.0828, 0.1573, 0.9073], ["Si", 0.5133, 0.2296, 0.8409], ["O", 0.3816, 0.0866, 0.7363], ["Al", 0.0229, 0.196, 0.7319], ["O", 0.8681, 0.4005, 0.974], ["O", 0.6185, 0.1208, 0.8436], ["Si", 0.7389, 0.3226, 0.6455], ["O", 0.1432, 0.0987, 0.7301], ["O", 0.0588, 0.1024, 0.644], ["O", 0.5602, 0.0181, 0.9063], ["O", 0.9347, 0.7901, 0.4854], ["O", 0.0657, 0.4026, 0.4978], ["O", 0.8668, 0.2656, 0.6373], ["O", 0.4017, 0.3684, 0.6437], ["O", 0.0097, 0.2023, 0.4626], ["Si", 0.4353, 0.0454, 0.5022], ["O", 0.9736, 0.2353, 0.541], ["O", 0.572, 0.0178, 0.4985], ["Si", 0.0589, 0.4581, 0.7687], ["O", 0.244, 0.4498, 0.5907], ["O", 0.3345, 0.8549, 0.977], ["O", 0.4842, 0.0885, 0.649], ["Al", 0.6935, 0.0539, 0.4725], ["Si", 0.6354, 0.6077, 0.7624], ["O", 0.5747, 0.6351, 0.8034], ["O", 0.7075, 0.343, 0.6883], ["O", 0.7606, 0.8101, 0.9196], ["O", 0.2861, 0.2274, 0.6862], ["O", 0.9838, 0.4081, 0.4291], ["Al", 0.2457, 0.9778, 0.4425], ["O", 0.4771, 0.3292, 0.7231], ["O", 0.6624, 0.9682, 0.6246], ["O", 0.2627, 0.3229, 0.9053], ["O", 0.0826, 0.5703, 0.9819], ["O", 0.5935, 0.8516, 0.8529], ["O", 0.563, 0.6393, 0.7241], ["Al", 0.357, 0.3624, 0.6934], ["O", 0.4479, 0.4795, 0.9134], ["Si", 0.2074, 0.5618, 0.7318], ["Al", 0.5629, 0.7008, 0.8467], ["O", 0.7654, 0.9279, 0.4593], ["Si", 0.9721, 0.3727, 0.5315], ["Al", 0.9905, 0.6514, 0.633], ["O", 0.7496, 0.6991, 0.7616], ["O", 0.6836, 0.3773, 0.9302], ["O", 0.5882, 0.581, 0.5106], ["O", 0.3709, 0.9311, 0.5199], ["O", 0.318, 0.4191, 0.972], ["O", 0.8398, 0.6373, 0.634], ["Si", 0.0695, 0.3325, 0.4577], ["Si", 0.8727, 0.8667, 0.9403], ["O", 0.0807, 0.3134, 0.8526], ["O", 0.4059, 0.4419, 0.512], ["O", 0.1184, 0.9208, 0.4641], ["O", 0.4621, 0.2361, 0.7991], ["Al", 0.9766, 0.3224, 0.8159], ["O", 0.9392, 0.796, 0.7377], ["O", 0.8365, 0.3978, 0.5157], ["O", 0.9422, 0.9825, 0.9192], ["Al", 0.4674, 0.3107, 0.5284], ["O", 0.0419, 0.7521, 0.6691], ["Si", 0.1067, 0.4341, 0.6022], ["Si", 0.7937, 0.7986, 0.4778], ["Si", 0.1233, 0.3038, 0.8945], ["O", 0.6316, 0.1137, 0.4282], ["O", 0.9745, 0.4745, 0.8046], ["O", 0.4158, 0.1846, 0.8708], ["Al", 0.7789, 0.1478, 0.8522], ["O", 0.0732, 0.5287, 0.6339], ["Al", 0.6746, 0.6853, 0.9277], ["Si", 0.7367, 0.3139, 0.4952], ["O", 0.3834, 0.0473, 0.4559], ["O", 0.7257, 0.6143, 0.9662], ["O", 0.8855, 0.1441, 0.7411], ["O", 0.3255, 0.0725, 0.9401], ["O", 0.7186, 0.7708, 0.5163], ["Al", 0.4232, 0.22, 0.6205], ["O", 0.05, 0.3873, 0.9227], ["O", 0.2775, 0.0044, 0.672], ["O", 0.7054, 0.6145, 0.5734], ["Si", 0.8004, 0.8127, 0.7391], ["O", 0.1037, 0.8586, 0.5346], ["Al", 0.0002, 0.4606, 0.9608], ["Si", 0.4578, 0.5564, 0.4918], ["O", 0.1674, 0.904, 0.9178], ["Si", 0.1474, 0.8179, 0.5751], ["Si", 0.0265, 0.8929, 0.4979], ["O", 0.5825, 0.3467, 0.8563], ["Al", 0.7817, 0.2769, 0.9484], ["O", 0.4292, 0.6785, 0.8713], ["O", 0.6791, 0.1698, 0.975], ["O", 0.7754, 0.9988, 0.8649], ["O", 0.4342, 0.5725, 0.6049], ["O", 0.0237, 0.2822, 0.6912], ["O", 0.48, 0.5334, 0.4468], ["O", 0.9466, 0.0025, 0.5091], ["O", 0.8975, 0.9248, 0.6421], ["Si", 0.7211, 0.5874, 0.6183], ["Si", 0.3669, 0.368, 0.9331], ["O", 0.0173, 0.4554, 0.5667], ["Si", 0.0065, 0.2378, 0.6495], ["O", 0.8341, 0.9271, 0.9797], ["O", 0.6401, 0.6004, 0.8857], ["O", 0.5122, 0.8739, 0.6911], ["O", 0.7119, 0.059, 0.6848], ["O", 0.1561, 0.9262, 0.6086], ["Si", 0.6382, 0.6772, 0.5393], ["Al", 0.1988, 0.0692, 0.6289], ["O", 0.2002, 0.4909, 0.7722], ["Al", 0.4201, 0.9375, 0.6596], ["O", 0.2825, 0.4911, 0.7016], ["O", 0.6075, 0.6767, 0.637], ["O", 0.172, 0.088, 0.4117], ["O", 0.4061, 0.1719, 0.5194], ["O", 0.8618, 0.2315, 0.8241], ["Al", 0.9379, 0.1488, 0.503], ["Al", 0.7642, 0.923, 0.6602], ["O", 0.417, 0.8135, 0.6269], ["O", 0.6159, 0.3086, 0.5177], ["O", 0.7546, 0.9408, 0.7513], ["O", 0.4604, 0.259, 0.9433], ["Al", 0.0326, 0.8753, 0.6369], ["O", 0.0895, 0.3038, 0.6189], ["O", 0.3013, 0.1472, 0.6048], ["Si", 0.9386, 0.1227, 0.9195], ["O", 0.9732, 0.7685, 0.9506], ["Si", 0.3786, 0.4407, 0.6031], ["Si", 0.6348, 0.9773, 0.8682], ["O", 0.1358, 0.6364, 0.4182], ["O", 0.9198, 0.1842, 0.9613], ["O", 0.0481, 0.5447, 0.7294]]}, "structure_after_r2scan": {"lattice_angstrom": [[11.336, 0.0, 0.0], [0.0, 11.336, 0.0], [0.0, 0.0, 35.33]], "sites_fractional": [["Ga", 0.0301, 0.057, 0.4208], ["Ga", 0.2412, 0.2357, 0.3965], ["Ga", 0.0387, 0.5122, 0.3994], ["Ga", 0.2185, 0.7399, 0.399], ["Ga", 0.5063, 0.0396, 0.4103], ["Ga", 0.7277, 0.2533, 0.4076], ["Ga", 0.4931, 0.5159, 0.3965], ["Ga", 0.7534, 0.7436, 0.3963], ["As", 0.1332, 0.3739, 0.3552], ["As", 0.3871, 0.1284, 0.3601], ["As", 0.1015, 0.8823, 0.3623], ["As", 0.3645, 0.6326, 0.3587], ["As", 0.6205, 0.378, 0.3624], ["As", 0.8788, 0.1358, 0.3717], ["As", 0.6162, 0.8817, 0.3678], ["As", 0.882, 0.6166, 0.361], ["Ga", 0.9974, 0.2484, 0.3222], ["Ga", 0.2436, 0.9928, 0.3238], ["Ga", 0.9993, 0.7516, 0.3209], ["Ga", 0.2543, 0.5008, 0.3184], ["Ga", 0.5033, 0.2544, 0.3198], ["Ga", 0.7548, 0.0019, 0.3263], ["Ga", 0.5014, 0.7536, 0.3221], ["Ga", 0.7507, 0.5004, 0.3212], ["As", 0.125, 0.125, 0.2808], ["As", 0.375, 0.375, 0.2808], ["As", 0.125, 0.625, 0.2808], ["As", 0.375, 0.875, 0.2808], ["As", 0.625, 0.125, 0.2808], ["As", 0.875, 0.375, 0.2808], ["As", 0.625, 0.625, 0.2808], ["As", 0.875, 0.875, 0.2808], ["Ga", 0.0, 0.0, 0.2407], ["Ga", 0.25, 0.25, 0.2407], ["Ga", 0.0, 0.5, 0.2407], ["Ga", 0.25, 0.75, 0.2407], ["Ga", 0.5, 0.0, 0.2407], ["Ga", 0.75, 0.25, 0.2407], ["Ga", 0.5, 0.5, 0.2407], ["Ga", 0.75, 0.75, 0.2407], ["As", 0.125, 0.375, 0.2005], ["As", 0.375, 0.125, 0.2005], ["As", 0.125, 0.875, 0.2005], ["As", 0.375, 0.625, 0.2005], ["As", 0.625, 0.375, 0.2005], ["As", 0.875, 0.125, 0.2005], ["As", 0.625, 0.875, 0.2005], ["As", 0.875, 0.625, 0.2005], ["Ga", 0.0, 0.25, 0.1604], ["Ga", 0.25, 0.0, 0.1604], ["Ga", 0.0, 0.75, 0.1604], ["Ga", 0.25, 0.5, 0.1604], ["Ga", 0.5, 0.25, 0.1604], ["Ga", 0.75, 0.0, 0.1604], ["Ga", 0.5, 0.75, 0.1604], ["Ga", 0.75, 0.5, 0.1604], ["As", 0.125, 0.125, 0.1203], ["As", 0.375, 0.375, 0.1203], ["As", 0.125, 0.625, 0.1203], ["As", 0.375, 0.875, 0.1203], ["As", 0.625, 0.125, 0.1203], ["As", 0.875, 0.375, 0.1203], ["As", 0.625, 0.625, 0.1203], ["As", 0.875, 0.875, 0.1203], ["Ga", 0.0035, 0.9911, 0.0819], ["Ga", 0.2566, 0.246, 0.0785], ["Ga", 0.9999, 0.4957, 0.0805], ["Ga", 0.2502, 0.7506, 0.0807], ["Ga", 0.4989, 0.0, 0.0789], ["Ga", 0.7464, 0.2586, 0.0806], ["Ga", 0.4972, 0.5026, 0.0789], ["Ga", 0.7439, 0.7568, 0.0781], ["As", 0.1161, 0.3575, 0.0381], ["As", 0.3931, 0.1326, 0.035], ["As", 0.1241, 0.8667, 0.0396], ["As", 0.3719, 0.6303, 0.0377], ["As", 0.6249, 0.3838, 0.0366], ["As", 0.8745, 0.1214, 0.0471], ["As", 0.613, 0.8815, 0.0333], ["As", 0.876, 0.6263, 0.0426], ["Ga", 0.0258, 0.181, 0.0032], ["Ga", 0.2623, 0.993, 0.0046], ["Ga", 0.0091, 0.7238, 0.9993], ["Ga", 0.2314, 0.5061, 0.0047], ["Ga", 0.5398, 0.2453, 0.9908], ["Ga", 0.739, 0.0366, 0.002], ["Ga", 0.4694, 0.7681, 0.9919], ["Ga", 0.7571, 0.5095, 0.9994], ["O", 0.6644, 0.205, 0.7463], ["O", 0.1391, 0.0833, 0.9793], ["O", 0.7214, 0.4586, 0.6237], ["O", 0.2876, 0.7583, 0.5678], ["O", 0.7949, 0.1762, 0.4916], ["O", 0.672, 0.2329, 0.6312], ["O", 0.0522, 0.7531, 0.5951], ["O", 0.3077, 0.8421, 0.4252], ["O", 0.2932, 0.6663, 0.9285], ["O", 0.7413, 0.3515, 0.4473], ["O", 0.2142, 0.3086, 0.4412], ["Al", 0.6127, 0.4537, 0.8916], ["Al", 0.6648, 0.3616, 0.7303], ["O", 0.69, 0.4801, 0.7598], ["O", 0.5339, 0.7508, 0.5621], ["Al", 0.2532, 0.8095, 0.9372], ["Si", 0.2962, 0.1145, 0.7073], ["Al", 0.6079, 0.7538, 0.6906], ["Al", 0.7764, 0.0988, 0.7332], ["Al", 0.3889, 0.7911, 0.5318], ["Si", 0.6479, 0.1005, 0.6459], ["O", 0.7563, 0.8135, 0.693], ["Al", 0.0647, 0.724, 0.7156], ["O", 0.5145, 0.711, 0.941], ["O", 0.4652, 0.3651, 0.571], ["Si", 0.4989, 0.7175, 0.608], ["O", 0.402, 0.6839, 0.498], ["Al", 0.1866, 0.0564, 0.9305], ["O", 0.7642, 0.7166, 0.4454], ["Al", 0.4533, 0.1275, 0.9109], ["Al", 0.5065, 0.2055, 0.7512], ["O", 0.216, 0.7131, 0.7268], ["O", 0.8401, 0.2044, 0.8997], ["Si", 0.4219, 0.6391, 0.9109], ["O", 0.0623, 0.3264, 0.767], ["O", 0.0869, 0.1656, 0.9073], ["Si", 0.5242, 0.2402, 0.8391], ["O", 0.4125, 0.1001, 0.7325], ["Al", 0.0478, 0.2158, 0.729], ["O", 0.8663, 0.4068, 0.9742], ["O", 0.6309, 0.1335, 0.842], ["Si", 0.764, 0.3371, 0.6457], ["O", 0.1746, 0.1251, 0.7286], ["O", 0.0729, 0.1144, 0.6444], ["O", 0.5721, 0.0302, 0.9054], ["O", 0.9429, 0.793, 0.4866], ["O", 0.0807, 0.3867, 0.4967], ["O", 0.8938, 0.288, 0.6348], ["O", 0.4189, 0.3775, 0.6402], ["O", 0.0203, 0.1831, 0.4621], ["Si", 0.4453, 0.0508, 0.5], ["O", 0.9832, 0.2372, 0.5425], ["O", 0.5833, 0.022, 0.4989], ["Si", 0.0743, 0.4732, 0.7686], ["O", 0.2609, 0.4638, 0.5874], ["O", 0.3331, 0.8586, 0.9773], ["O", 0.5024, 0.0986, 0.6501], ["Al", 0.7004, 0.0638, 0.4724], ["Si", 0.6531, 0.618, 0.7625], ["O", 0.5882, 0.6485, 0.8022], ["O", 0.7465, 0.3618, 0.6896], ["O", 0.768, 0.8147, 0.9198], ["O", 0.3241, 0.2365, 0.6815], ["O", 0.9913, 0.3883, 0.4283], ["Al", 0.256, 0.9722, 0.4421], ["O", 0.5054, 0.3394, 0.721], ["O", 0.6767, 0.9787, 0.6244], ["O", 0.2662, 0.3311, 0.9053], ["O", 0.0887, 0.5752, 0.9821], ["O", 0.5991, 0.8632, 0.8522], ["O", 0.5806, 0.6459, 0.7231], ["Al", 0.3881, 0.3801, 0.6913], ["O", 0.4512, 0.4893, 0.913], ["Si", 0.2254, 0.5734, 0.7315], ["Al", 0.5715, 0.7107, 0.8459], ["O", 0.7848, 0.9419, 0.4609], ["Si", 0.9847, 0.3737, 0.5306], ["Al", 0.0057, 0.6487, 0.631], ["O", 0.7643, 0.7123, 0.7605], ["O", 0.6875, 0.3826, 0.9271], ["O", 0.602, 0.5865, 0.511], ["O", 0.3776, 0.9387, 0.5187], ["O", 0.3229, 0.4239, 0.9719], ["O", 0.855, 0.6455, 0.6345], ["Si", 0.0806, 0.3206, 0.4563], ["Si", 0.8784, 0.8742, 0.9413], ["O", 0.0928, 0.3212, 0.8519], ["O", 0.4208, 0.4429, 0.4977], ["O", 0.1056, 0.9487, 0.4617], ["O", 0.4778, 0.2454, 0.7969], ["Al", 0.9877, 0.3345, 0.8152], ["O", 0.9564, 0.8069, 0.7353], ["O", 0.8515, 0.3986, 0.5135], ["O", 0.9424, 0.988, 0.9191], ["Al", 0.4766, 0.3223, 0.523], ["O", 0.0582, 0.7502, 0.6663], ["Si", 0.1248, 0.44, 0.5989], ["Si", 0.8023, 0.8099, 0.4777], ["Si", 0.128, 0.3119, 0.8944], ["O", 0.6379, 0.1227, 0.4288], ["O", 0.9874, 0.489, 0.8037], ["O", 0.4263, 0.1937, 0.8683], ["Al", 0.7891, 0.1573, 0.851], ["O", 0.0887, 0.5273, 0.6323], ["Al", 0.6774, 0.6937, 0.9276], ["Si", 0.7488, 0.3215, 0.4921], ["O", 0.3983, 0.0413, 0.4532], ["O", 0.7143, 0.6212, 0.9678], ["O", 0.9144, 0.1526, 0.7352], ["O", 0.3332, 0.0801, 0.9358], ["O", 0.7257, 0.7842, 0.5162], ["Al", 0.4008, 0.2163, 0.6355], ["O", 0.0537, 0.3906, 0.9238], ["O", 0.2951, 0.0128, 0.6711], ["O", 0.723, 0.6292, 0.5732], ["Si", 0.8161, 0.8251, 0.7382], ["O", 0.1241, 0.8548, 0.5307], ["Al", 0.0051, 0.46, 0.9628], ["Si", 0.4768, 0.5674, 0.4871], ["O", 0.1718, 0.9125, 0.9167], ["Si", 0.1628, 0.8187, 0.5728], ["Si", 0.0313, 0.8979, 0.4991], ["O", 0.5847, 0.361, 0.8543], ["Al", 0.7852, 0.2834, 0.9465], ["O", 0.4354, 0.6843, 0.869], ["O", 0.6866, 0.178, 0.9748], ["O", 0.7833, 0.0073, 0.8634], ["O", 0.4456, 0.5856, 0.606], ["O", 0.0553, 0.3021, 0.6884], ["O", 0.5136, 0.5685, 0.4423], ["O", 0.956, 0.0018, 0.5169], ["O", 0.9122, 0.9326, 0.6403], ["Si", 0.7348, 0.5987, 0.6176], ["Si", 0.3713, 0.3769, 0.9328], ["O", 0.0305, 0.46, 0.5641], ["Si", 0.0299, 0.2521, 0.647], ["O", 0.8382, 0.933, 0.9807], ["O", 0.6465, 0.6102, 0.8852], ["O", 0.5242, 0.877, 0.6913], ["O", 0.7304, 0.0701, 0.6838], ["O", 0.1632, 0.9278, 0.6063], ["Si", 0.6506, 0.6859, 0.5385], ["Al", 0.2063, 0.0663, 0.627], ["O", 0.2152, 0.5094, 0.7729], ["Al", 0.4389, 0.9443, 0.6588], ["O", 0.3056, 0.5004, 0.7032], ["O", 0.6214, 0.6879, 0.6364], ["O", 0.189, 0.0831, 0.4119], ["O", 0.4162, 0.1809, 0.5143], ["O", 0.8715, 0.2432, 0.8227], ["Al", 0.9437, 0.1459, 0.5063], ["Al", 0.7787, 0.9322, 0.6595], ["O", 0.4328, 0.8293, 0.6246], ["O", 0.6271, 0.3164, 0.5131], ["O", 0.7738, 0.9536, 0.7512], ["O", 0.4674, 0.2695, 0.9418], ["Al", 0.0408, 0.8697, 0.6338], ["O", 0.1154, 0.3084, 0.6147], ["O", 0.313, 0.1442, 0.6049], ["Si", 0.9453, 0.1278, 0.9195], ["O", 0.9789, 0.7762, 0.952], ["Si", 0.398, 0.4512, 0.5988], ["Si", 0.6428, 0.9892, 0.8673], ["O", 0.1289, 0.6252, 0.419], ["O", 0.9251, 0.1917, 0.9606], ["O", 0.0656, 0.5556, 0.7283]]}, "definitions": "The barrier for holes is the channel's valence edge less the insulator's, and that for electrons is the insulator's conduction edge less the channel's. By our own rule, the glass's valence edge passes over one filled level for every 20 anions, which in oxides usually puts it 0.2 to 0.7 eV under the highest, and with nitrogen can put it further. Its conduction edge passes over up to as many empty levels that are spread over fewer than ten atoms.", "run_times": ["r²SCAN and HSE06 on the channel's crystal in our DFT code (8 atoms): 46 s on 16 vCPUs (Intel Xeon).", "melt, quench and vibrations of the glass with PET-MAD, 6 runs (121 atoms): 1,973 to 2,787 s each on 4 vCPUs (AMD EPYC).", "r²SCAN relaxation of the glass in our DFT code, 6 runs (121 atoms): 88 to 274 s each on 16 vCPUs (AMD EPYC).", "levels of the glass in our DFT code, once with HSE06 and twice with dielectric-dependent PBE0, 6 runs (121 atoms): 221 to 248 s each on 16 vCPUs (AMD EPYC).", "melt and quench of the insulator on the channel with PET-MAD, 4 runs (254 atoms): 781 to 1,209 s each on 16 vCPUs (AMD EPYC, Intel Xeon).", "r²SCAN dynamics of the stack in our DFT code, 156 runs (254 atoms): 818 to 4,839 s each on 16 vCPUs (AMD EPYC, Intel Xeon).", "r²SCAN relaxation of the stack in our DFT code, 8 runs (254 atoms): 208 to 710 s each on 16 vCPUs (AMD EPYC, Intel Xeon)."]}